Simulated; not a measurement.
{"formula": "CoO", "space_group": "Fm-3m", "property": "the optical frequencies, with the atoms that move in each", "method": {"name": "lattice dynamics at Γ, starting from the crystal as relaxed in r²SCANh", "program": "our DFT code", "run_in": "r²SCANh", "as_run": ["Our DFT code calculated the vibrations at Γ from displacements in r²SCANh, for the relaxed crystal, in its magnetic order and averaged over that order's domains. The force constants come from a coarser k-mesh than usual, on which soft polar vibrations come out too soft."], "in_general": "The harmonic frequencies at the zone centre of the primitive cell are calculated in the ground state's own method and magnetic order, for a metal or an insulator. They leave out the longitudinal shift, anharmonicity and the rest of the zone, so they can't show that a crystal is stable. Against 15 or more crystals' measurements, r²SCAN's and HSE06's highest frequency was typically 2 or 3% off, more if soft. Our DFT code gives the force constants, or VASP the forces on displaced atoms, from which our own scripts take them. The scripts impose the crystal's symmetry and the acoustic sum rule, and find the modes."}, "notes": ["Our DFT code calculated the vibrations at Γ from displacements in r²SCANh, for the relaxed crystal, in its magnetic order and averaged over that order's domains. The force constants come from a coarser k-mesh than usual, on which soft polar vibrations come out too soft."], "structure": {"cell": {"a": 4.234}, "sites": [["Co", "4a", 0, 0, 0], ["O", "4b", 0.5, 0.5, 0.5]], "relaxed_in": "r²SCANh", "starting_structure": "a measured one from the Crystallography Open Database"}, "values": {"lowest_optical_vibration_at_Γ_in_cm⁻¹": 358, "highest_vibration_at_Γ_without_the_longitudinal_shift_in_cm⁻¹": 358}, "notes_on_the_results": {"notes": ["Optical vibrations at Γ in cm⁻¹: 358 (×3). Its kinetic energy is 79% O and 21% Co. In a polar crystal these are the transverse frequencies.", "Each element's frequency in cm⁻¹, if one of its atoms moved in every primitive cell, all in step, with the other atoms held, as a root mean square over sites and directions: Co 165 and O 317. That leaves out the forces between an atom and its own copies, the nearest 3.0 Å away, so an atom that moved alone could be far faster. The root mean square of all the frequencies at Γ, with the three acoustic ones as zero, is 253 cm⁻¹."]}, "run_times": {"this_calculation": ["Our DFT code, r²SCANh finite-difference Γ-point phonons with their ground state (4 atoms, 500 k-points, spin-polarised): 16 min on 16 vCPUs (Intel Xeon)."]}}